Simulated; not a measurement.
{"material": "amorphous SiO₂/largely crystalline HfO₂ with an oxide layer of 75% Sc and 25% Ti", "family": "dipole layers between amorphous silica and largely crystalline hafnia", "design": {"dopant": "Ti", "codopant": "Sc", "share": 75}, "added_cations_1e14_per_cm2": {"Sc": 5.44, "Ti": 1.81}, "method": "Learned potentials made this structure. NEP89 quenched the two films, and PET-MAD relaxed them, and then, with every mass set to 25 u, melted the middle of the stack at 5000 K, held it at 3200 K for 4.5 ps, cooled it to 1400 K in 9 ps and then to 100 K, and relaxed it. r²SCAN in our DFT code at 500 eV (PAW, Γ point, dipole correction) then relaxed it for up to 12 steps, towards 0.12 eV/Å. Atoms tagged 0 stayed where the potentials put them, and those tagged 2 moved as one body. The undoped stacks' and crystalline oxides' values were calculated beforehand in our DFT code, with the same PAW files. A threshold shift is the vacuum step of a blank, which is the same stack with a layer of HfO₂, less this stack's.", "check_against_measurements": {"summary": "This method missed its check against measured shifts twice. At first, against the stack with no layer, only three of La, Al, Y, Mg and Sc had the right sign, where four were asked. The blank was brought in after that, and Ti, Ta, Sr and three lanthanides were tried, the last with Y standing in for them in the melt. Differences between layers were then 0.32 V off (root mean square), where 0.25 was allowed and predicting no change gives 0.44. Against the blank, ten of the 11 shifts were too negative, and two of the three measured as positive weren't reproduced. The most negative shift was about twice the largest reported for it, and for the four new elements with negative measured shifts, differences were no better than predicting none. So the check supports a large change's direction, and not its size. Most measured doses are unknown, and two values are inferred from abstracts. The other elements, and the gap, thickness and energy, are unchecked.", "properties": {"threshold shift": {"bar": "missed, with differences between layers 0.32 V off, where 0.25 was allowed and predicting no change gives 0.44, and two of three measured positive shifts not reproduced", "least_change_taken_as_resolved": "0.75 V"}}}, "limits": "There is no silicon channel, gate metal or fixed charge, and the layer was put at the interface by hand. The potentials have no explicit long-range electrostatics. PET-MAD's energies favour large dipoles more than r²SCAN's do, so it probably exaggerates differences between layers. The slab's free faces can set its gap. The melt's height is fixed by an assumed volume for each oxide, which the added thickness mostly repeats.", "zero_of_the_shifts": "The blank only adds HfO₂ to HfO₂, which should shift nothing, yet its vacuum step lies 0.26 ± 0.05 V from that of the stack with no layer, for an unknown cause. So the zero of these shifts is unsure by about that much, and those from the blank were mostly more negative than the measured ones. This layer's mean shift is negative from the blank and positive from the stack with no layer, so the calculation doesn't show which way it moves a threshold.", "cells": 128, "threshold_shift_V": {"mean": -0.134, "standard_error": 0.06}, "added_thickness_angstrom": {"mean": 2.207, "standard_error": 0.022}, "slab_gap_r2SCAN_plus_HSE06_opening_eV": {"mean": 4.639, "standard_error": 0.042}, "energy_per_cation_from_crystalline_oxide_eV": {"mean": 0.218, "standard_error": 0.029}, "single_cells_shifts_V": [0.2, 0.65, 0.53, -0.28, 0.44, 1.73, -0.38, -0.15, 0.28, -0.56, -0.6, 0.02, -2.16, -0.68, 0.54, 0.21, -1.27, -1.21, 0.62, 0.79, -0.13, -0.65, 0.21, -0.08, 0.52, 1.31, -1.27, -0.76, 0.23, -0.61, 0.88, -0.25, -1.18, -0.44, 0.21, -0.55, -0.33, 0.54, -0.53, -0.27, 0.79, 0.25, -0.6, 0.33, -0.34, -0.32, 0.57, 0.57, -0.49, -0.58, -0.47, -0.44, -0.92, 0.58, 0.48, 0.21, 0.03, -0.74, -0.93, 0.01, -0.65, -0.58, -1.04, -0.65, 0.71, 0.45, -0.43, 0.08, -0.63, -0.12, -1.14, 1.79, -0.65, 0.33, -0.56, -0.66, 0.31, 0.33, -0.73, -0.63, 0.48, 0.91, 1.07, -0.02, 0.01, -0.75, 0.59, -0.13, -0.51, -1.44, 0.67, -0.9, 0.62, 0.13, -0.93, -0.71, -1.35, -0.22, 0.07, 0.31, -1.3, -0.71, -0.01, -0.82, 0.43, -0.25, 0.77, -0.99, 0.72, -0.52, -0.14, -0.01, -0.62, -0.17, 0.96, -0.72, 0.01, 0.15, 0.14, -0.97, 0.89, -0.08, -1.28, -0.13, 0.21, -0.52, 0.52, 0.37], "report": "Means over 128 cells, each ± its standard error. Learned potentials melted, quenched and relaxed them, and r²SCAN relaxed their middles further.\nThreshold shift from the blank: −0.13 ± 0.06 V. Single cells scatter by 0.68 V, with quartiles of −0.63, −0.13 and +0.34 V.\nThat is a dipole of −0.05 ± 0.02 D for each added cation, counted positive where the hafnia's side is positive.\nFrom the stack with no layer, the shift would be +0.13 ± 0.06 V. The check against measurements didn't settle which zero is better. The two zeros give opposite signs here.\nFormal ionic charges on the same atoms, with no electronic screening, would give −0.61 ± 0.29 V from the blank.\nIn 4 of the cells, HSE06 at fixed atoms moves the shift by +0.02 ± 0.02 V. That isn't included.\nMeasured with Sc alone, in other stacks: −0.05 V for a whole film of its oxide, with fixed charge taken out (Adachi et al., ECS Transactions 11(4), 157, 2007).\nMeasured with Ti alone, in other stacks: about +0.25 V for 1 nm of its oxide (Maeng et al., Applied Physics Letters 96, 082905, 2010).\nSc: effective coordination number 4.7, with Sc–O bonds of 2.07 Å. Of its oxygens, 40% also bind Si and 60% Hf. Its depths have a standard deviation of 1.9 Å.\nTi: effective coordination number 4.2, with Ti–O bonds of 1.86 Å. Of its oxygens, 33% also bind Si and 53% Hf. Its depths have a standard deviation of 1.9 Å.\nAgainst the stack with no layer, Si–O–Si bridges change by −2.5 ± 0.2 a cell, and oxygens on just one Si by +5.2 ± 0.4. Against the blank, whose HfO₂ itself opens about two bridges, they change by −0.5 ± 0.2 and +1.1 ± 0.4.\nThickness added to the stack with no layer: +2.21 ± 0.02 Å. The melt was held 2.22 Å taller, by an assumed 30.6 Å³ for each added cation with its oxygen, so this thickness mostly repeats an input.\nGap of the whole slab: 4.64 ± 0.04 eV, against 5.09 in the blank. It is r²SCAN's mean of 3.39 eV, plus the 1.25 eV that HSE06 adds in 4 of the cells.\nIn r²SCAN the highest filled state lies 95% on O, with 35% in the two unmelted outer layers. In r²SCAN the lowest empty state lies 70% on Ti, 21% on O, with 1% in the two unmelted outer layers. A state's shares are as our DFT code divides it among the atoms, and another division would give other shares.\nEnergy to take in a cation from Sc₂O₃ (space group 206, relaxed in r²SCAN in VASP) and TiO₂ (space group 136, relaxed in r²SCAN in VASP): +0.22 ± 0.03 eV. It includes what the fast quench leaves in the glass.\nr²SCAN's root mean square force on the melted atoms was 0.16 eV/Å before it relaxed them. The largest force left in a cell has a median of 0.10 eV/Å, and is at most 1.70.", "run_times": ["melt and quench of 2 cells with the learned potential PET-MAD, 64 runs (165 atoms): 2,443 to 5,454 s each on 4 vCPUs (AMD EPYC, Intel Xeon).", "r²SCAN relaxation in our DFT code, 128 runs (165 atoms): 82 to 1,142 s each on 16 vCPUs (AMD EPYC, Intel Xeon).", "HSE06 single point in our DFT code, 4 runs (165 atoms): 401 to 666 s each on 16 vCPUs (AMD EPYC)."]}